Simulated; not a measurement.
{"formula": "SrY2O4", "space_group": "Cmcm", "property": "effective masses", "method": {"name": "r²SCAN without spin–orbit coupling or phonons, as the bare bands' conductivity masses, averaged over each edge's carriers at 300 K", "program": "The DFT code and BoltzTraP2 26.3.1", "known_error": "In our tests against HSE06 with spin–orbit coupling, r²SCAN's mean masses were 8% off for the electrons of 12 semiconductors and 13% off for the holes of nine, which were mostly too light."}, "notes": ["A carrier's mass is the harmonic mean over directions.", "The distance to the next band is the least at one k-point, among the states within 0.1 eV of the edge.", "Coordinates of k are in the reciprocal axes of the conventional cell.", "The remaining notes are on the crystal's structure and ground state.", "The gap in r²SCAN is typically 20 to 30% too narrow, by our tests."], "values": {"electron_mass_mₑ": 0.73, "electron_masses_by_direction_mₑ": {"along a": 0.49, "along b": 0.74, "along c": 1.4}, "electron_density_of_states_mass_mₑ": 0.79, "effective_density_of_conduction_states_at_300_K_per_cm3": 1.8e+19, "conduction_bottom_at": "zone-boundary point k = (0, 1, 0)", "distance_to_the_next_conduction_band_eV": 0.24, "hole_mass_mₑ": 3.0, "hole_masses_by_direction_mₑ": {"along c": 1.2, "along a": 9.4, "along b": 17}, "hole_density_of_states_mass_mₑ": 6.8, "effective_density_of_valence_states_at_300_K_per_cm3": 4.4e+20, "valence_top_at": "Γ", "distance_to_the_next_valence_band_eV": 0.04}, "structure": {"cell": {"a": 3.363, "b": 11.15, "c": 11.096}, "sites": [["Sr", "4c", 0, 0.1128, 0.25], ["Y", "8f", 0, 0.3669, 0.0727], ["O", "4a", 0, 0, 0], ["O", "4c", 0, 0.4545, 0.25], ["O", "8f", 0, 0.2645, 0.6087]], "relaxed_in": "r²SCAN", "starting_structure": "a calculated one from the Alexandria database"}, "ground_state": {"method": "r²SCAN", "program": "dft", "energy_above_hull_meV_per_atom": 32, "magnetic_order": "none"}, "notes_on_the_results": {"notes": ["The remaining notes are on the crystal's structure and ground state.", "The crystal lies 32 meV per atom above another structure of this formula, a measured one (COD 2002282) in space group Pnma."]}, "run_times": {"this_property": ["r²SCAN single point with band energies, 2 runs (14 atoms, 48 k-points, bands at 54 k-points): 11 to 12 s each on 4 vCPUs (AMD EPYC).", "r²SCAN single point with band energies, 4 runs (14 atoms, 48 k-points): from 8 s (bands at 249 k-points) to 42 s (bands at 320 k-points) on 16 vCPUs, summing to 77 s.", "BoltzTraP2, band interpolation and Boltzmann transport (14 atoms, 9 bands, 601 irreducible k-points): 19 s on 4 vCPUs (Intel Xeon).", "Together these used 23 vCPU-minutes."]}}